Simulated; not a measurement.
{"formula": "ZrS2", "space_group": "R-3m", "property": "doping limits", "method": {"name": "r²SCAN+rVV10 supercells of the charged native defects, at one k-point, corrected for their size, and set against HSE06's band edges", "program": "VASP 6.6.1, with our DFT code for the band edges and the permittivity, and pydefect 0.10.1 for the correction", "known_error": "Where two crystals' limits differed by 0.75 eV or more, the one with the lower value had reached the higher measured carrier density in 26 of 26 p-type pairs, mostly against three oxides, and 36 of 47 n-type ones, and in wide gaps the limits can be too hopeful by 0.7 eV or more."}, "notes": ["The limits are from vacancies of Zr and S; interstitial Zr and S; the antisites S on Zr and Zr on S. Net charges are in brackets, with any spin. With its electrons paired, each is taken at its usual charges, or, if it has none, at growing charges of both signs, up to one that is too great for it, and beyond 4 only as far as its ions' full charges lead. Unpaired electrons are tried where one of those states has a level for them. A listed state needn't be the defect's stable one anywhere in the gap, and at a high charge may include carriers that the host traps beside it. The supercell has 48 atoms, and its images lie 9.7 Å apart. There, at one mean-value k-point, away from Γ, VASP relaxed 48 defect structures with PBEsol, and then, with r²SCAN+rVV10, each defect's best at each charge that it held. A relaxation stops, often at its first step in the second functional, once it is predicted to gain under 4 meV more in the first or 8 meV in the second, and that gain is counted. One that runs out of steps may have up to 50 meV left. The size correction (after Kumagai and Oba) uses a static permittivity of 6 to 43 by axis.", "A limit is the Fermi level at which the first of these native defects costs nothing, and says nothing of whether a dopant dissolves or is shallow.", "The remaining notes are on the crystal's structure and ground state.", "The gap in r²SCAN+rVV10 is typically 20 to 30% too narrow, by our tests."], "caution": "Some of these results are doubtful; see the notes after them.", "structure": {"cell": {"a": 3.676, "c": 35.553}, "sites": [["Zr", "6c", 0, 0, 0.0824], ["S", "6c", 0, 0, 0.2104], ["S", "6c", 0, 0, 0.3752]], "relaxed_in": "r²SCAN+rVV10", "starting_structure": "a calculated one from the Alexandria database"}, "values": {"host_band_gap_eV": 1.63, "p_type_limit_above_valence_band_eV": null, "n_type_limit_below_conduction_band_eV": -0.94, "growth_for_these_limits": "the best for each doping"}, "ground_state": {"method": "r²SCAN+rVV10", "program": "our DFT code", "energy_above_hull_meV_per_atom": 0, "magnetic_order": "none"}, "notes_on_the_results": {"notes": ["Aligned by the mean electrostatic potential, HSE06's valence-band top lies 0.31 eV below r²SCAN+rVV10's, and its conduction-band bottom 0.19 eV above r²SCAN+rVV10's, whose gap is 1.13 eV with the supercell's settings. The chemical potentials are bounded by the crystal's competing phases, calculated in our DFT code with r²SCAN+rVV10 at 0 K. Any lower form of its own formula is ignored.", "p-type limit: not settled, since the whole cell rearranged around Zr on S (6+), which might pin first. The structures that did settle put it at 1.28 eV or more, counted from the valence-band top into the gap. With the Fermi level at that value, interstitial Zr (4+) costs nothing. This is with chemical potentials, counted from the elements at 0 K, of −4.62 eV for Zr and −0.38 eV for S, in equilibrium with solid ZrS₃ from the Materials Project.", "In that growth, with the Fermi level at the valence-band top, the formation energies, in the order in which the donors would pin it, are −5.11 eV for interstitial Zr (4+), 0.27 eV for the S vacancy (2+) and 1.77 eV for the S vacancy (+, spin 1/2). For Zr on S (4+) there is only a rough estimate from PBEsol, by which it would pin the Fermi level later. Interstitial Zr (4+) has 6 S at 2.55 to 2.57 Å.", "n-type limit: −0.94 eV, counted from the conduction-band bottom into the gap, and so inside the band. Only with the Fermi level there would the Zr vacancy (4−) cost nothing. This is in the growth that favours n-type doping most, with chemical potentials, counted from the elements at 0 K, of −2.84 eV for Zr and −1.27 eV for S, in equilibrium with solid Zr₅S₈ (structure by analogy). The limit depends on how stable solid Zr₅S₈ really is, for which only a predicted structure was used.", "In that growth, with the Fermi level at the conduction-band bottom, the formation energies, in the order in which the acceptors would pin it, are 3.77 eV for the Zr vacancy (4−), 2.07 eV for interstitial S (2−), 4.58 eV for the Zr vacancy (3−, spin 1/2), 5.18 eV for S on Zr (2−), 5.25 eV for the Zr vacancy (2−, spin 1), 2.72 eV for interstitial S (−, spin 1/2), 5.46 eV for S on Zr (−, spin 1/2) and 6.14 eV for the Zr vacancy (−, spin 3/2). Around the Zr vacancy (4−), its 6 nearest S (at first 2.57 Å away) move about 0.15 Å outwards.", "S on Zr (2+) and S on Zr (+) are left out, since each doesn't hold that charge here, and takes electrons from the valence band or from distant atoms. Zr on S (2+), the S vacancy (2−), the S vacancy (−), S on Zr (4−), S on Zr (3−), Zr on S (2−) and Zr on S (−) are left out, since each doesn't hold that charge here, and gives electrons to the conduction band or to distant atoms. Whether a defect holds a charge was tested only in PBEsol or r²SCAN, so a state that is left out might be held with the Fermi level between r²SCAN's band edge and HSE06's. The n-type limit lies beyond r²SCAN's own band edge, so such a state could pin the Fermi level sooner. A hole or an electron in a wide orbital that is made of a band's own states is taken to move with that band's edge from r²SCAN to HSE06. The formation energies above include that change, which is 0.19 eV for the S vacancy (+, spin 1/2). Far inside a band, a charge state that wasn't calculated can form first. So may one that the defect doesn't hold at the band's edge. Such a limit can therefore be too hopeful, by up to about 1 eV."]}, "run_times": {"this_property": ["Our DFT code, r²SCAN single point, 2 runs (6 atoms): 6 s (100 k-points) and 7 s (338 k-points) on 4 vCPUs (AMD EPYC).", "Our DFT code, r²SCAN single point with band energies, 3 runs (6 atoms, 100 k-points): from 5 s (bands at 8 k-points) to 9 s (bands at 61 k-points) on 4 vCPUs (AMD EPYC), summing to 20 s.", "Our DFT code, HSE06 single point with band energies, 2 runs (6 atoms, 121 k-points): 61 s (bands at 1 k-point) and 64 s (bands at 2 k-points) on 16 vCPUs (Intel Xeon).", "Our DFT code, r²SCAN single point with band energies (6 atoms, 128 k-points, bands at 4 k-points): 9 s on 4 vCPUs (Intel Xeon).", "Our DFT code, r²SCAN DFPT Γ-point phonons, permittivity and Born charges with their ground state (6 atoms, 121 k-points, 392-point k-mesh for the density and further k-points of its own for the field's response): 33 s on 16 vCPUs (Intel Xeon).", "pydefect, finite-size charge corrections, 61 runs: 2 to 3 s each on 4 vCPUs, summing to 2.3 min.", "Its runs, timed or not, include those on the perfect crystal, and any on an element, but not those behind its hull of competing phases."]}}